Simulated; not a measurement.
{"formula": "C13H13IO4S", "space_group": "P-1", "property": "relaxed structure and formation energy", "method": {"name": "r²SCAN+rVV10", "program": "dft", "known_error": "On molecular and organic crystals with hydrogen in our tests, none with a Hubbard U, it put 14 formation energies 0.1 eV per atom below their measured enthalpies, and made volumes 5% too small, on average. Its competing phases and elements may have used any of our builds. Put on one zero, their energies agreed within 0.13 meV per atom in nine of ten, but about one magnetic run in fifty ended in another state."}, "notes": ["The values with spin–orbit coupling rest on a further run, with no atom moved. All the others leave it out.", "The hull is built from a list of measured and predicted phases of these elements, in the same method. Most of those were relaxed by a learned potential and then loosely by DFT, which in a few left the potential's cell as it was.", "The formation energy leaves out zero-point energy, which matters with so much hydrogen.", "The cohesive energy is relative to free atoms, and not to free molecules.", "An organic compound can lie far above the hull and still keep, since its bonds change only over high barriers.", "The groups are judged by their atoms' distances, and leave out bonds to metals.", "A label such as C1 counts that element's sites, in the structure's order.", "The formation energy is relative to graphite, H₂ molecules, O₂ molecules, orthorhombic S₈ and solid I₂.", "Our list of phases has no other structure of this formula, so none was compared.", "In a crystal of molecules, the gap in r²SCAN+rVV10 was typically 35 to 45% narrower than by G₀W₀ in our tests."], "values": {"formation_energy_eV_per_atom": -0.223, "energy_above_hull_meV_per_atom": 234, "cohesive_energy_eV_per_atom": 4.8, "band_gap_eV": 3.57, "gap_is_direct": false, "least_direct_gap_eV": 3.62, "density_g_per_cm3": 1.92, "volume_Å3_per_atom": 10.58, "magnetic_order": "none", "formation_energy_with_spin_orbit_eV_per_atom": -0.223, "band_gap_with_spin_orbit_eV": 3.57, "least_direct_gap_with_spin_orbit_eV": 3.62, "covalent_groups_of_non_metals_per_formula_unit": {"C13H13IO4S": 1}, "dimensions_of_bonding": 0, "is_polar": false, "nearest_neighbours_Å": {"C–H": 1.08, "C–O": 1.21, "C–C": 1.36, "O–S": 1.51, "C–I": 2.1}, "neighbours": {"C1": "3 H at 1.09 Å and 1 S at 1.80 Å", "C2": "2 C at 1.39 and 1.40 Å (123° apart) and 1 I at 2.10 Å", "C3, C4 and C6": "1 H at 1.08 Å and 2 C at 1.38 to 1.40 Å (C–C–C 116 to 120°)", "C5": "3 C (2 at 1.40 and 1 at 1.44 Å)", "C7 and C9": "1 O at 1.37 Å and 2 C at 1.36 to 1.47 Å", "C8": "2 C at 1.36 and 1.44 Å (107° apart) and 1 S at 1.76 Å", "C10": "2 O at 1.21 and 1.34 Å (124° apart) and 1 C at 1.51 Å", "C11": "2 H at 1.09 Å (108° apart), 1 O at 1.45 Å and 1 C at 1.50 Å (O–C–C 107°)", "C12": "2 H at 1.09 and 1.10 Å (106° apart) and 2 C at 1.47 and 1.51 Å (C–C–C 114°)", "C13": "3 H at 1.09 Å and 1 C at 1.50 Å", "H1, H2, H3, H4, H5, H6, H7, H8, H9, H10, H11, H12 and H13": "1 C at 1.08 to 1.10 Å", "O1": "1 C at 1.21 Å", "O2": "1 S at 1.51 Å", "O3 and O4": "2 C at 1.34 to 1.45 Å (107 to 116° apart)", "S": "1 O at 1.51 Å and 2 C at 1.76 and 1.80 Å", "I": "1 C at 2.10 Å"}, "lowest_mixture_of_other_formulas": [{"formula": "(H3O)I·3H2O", "space_group": "P2_1", "share_of_atoms": 0.438, "formation_energy_eV_per_atom": -0.954, "structure_is_by_analogy": true}, {"formula": "C", "share_of_atoms": 0.375}, {"formula": "CH4", "space_group": "I-43m", "share_of_atoms": 0.156, "formation_energy_eV_per_atom": -0.258, "structure_is_from": "the Materials Project"}, {"formula": "S", "share_of_atoms": 0.031}], "energy_above_that_mixture_meV_per_atom": 234}, "structure": {"cell": {"a": 8.401, "b": 9.696, "c": 9.781, "alpha": 69.79, "beta": 78.08, "gamma": 65.2}, "sites": [["C", "2i", 0.0067, 0.2534, 0.0186], ["C", "2i", 0.021, 0.2214, 0.5757], ["C", "2i", 0.0299, 0.8763, 0.2978], ["C", "2i", 0.0467, 0.733, 0.5594], ["C", "2i", 0.1546, 0.9305, 0.3105], ["C", "2i", 0.1703, 0.7877, 0.5719], ["C", "2i", 0.2198, 0.8861, 0.4463], ["C", "2i", 0.2407, 0.0321, 0.213], ["C", "2i", 0.3479, 0.0425, 0.293], ["C", "2i", 0.3739, 0.3077, 0.2057], ["C", "2i", 0.4001, 0.5503, 0.1762], ["C", "2i", 0.4665, 0.1292, 0.2566], ["C", "2i", 0.4712, 0.3969, 0.7905], ["H", "2i", 0.0058, 0.6657, 0.9219], ["H", "2i", 0.0011, 0.6571, 0.6546], ["H", "2i", 0.0261, 0.0889, 0.805], ["H", "2i", 0.0171, 0.6809, 0.0956], ["H", "2i", 0.0804, 0.8115, 0.9344], ["H", "2i", 0.2244, 0.7555, 0.675], ["H", "2i", 0.2734, 0.5877, 0.2382], ["H", "2i", 0.3434, 0.4396, 0.8497], ["H", "2i", 0.3769, 0.5943, 0.0602], ["H", "2i", 0.4534, 0.4409, 0.6735], ["H", "2i", 0.4353, 0.9042, 0.8326], ["H", "2i", 0.4602, 0.9044, 0.6496], ["H", "2i", 0.479, 0.7325, 0.1757], ["O", "2i", 0.2316, 0.3794, 0.1551], ["O", "2i", 0.2315, 0.9831, 0.9703], ["O", "2i", 0.3356, 0.9556, 0.4358], ["O", "2i", 0.4748, 0.3776, 0.219], ["S", "2i", 0.2306, 0.1124, 0.0229], ["I", "2i", 0.2102, 0.3049, 0.5883]], "relaxed_in": "r²SCAN+rVV10", "before_relaxation": {"source": "a measured one from the Crystallography Open Database", "space_group": "P-1", "cell": {"a": 8.431, "b": 9.813, "c": 10.03, "alpha": 70.63, "beta": 78.62, "gamma": 65.37}, "sites": [["C", "2i", 0.0088, 0.2521, 0.0257], ["C", "2i", 0.0172, 0.2181, 0.5834], ["C", "2i", 0.0323, 0.8778, 0.2951], ["C", "2i", 0.0511, 0.7389, 0.5482], ["C", "2i", 0.156, 0.9327, 0.3072], ["C", "2i", 0.1727, 0.794, 0.5611], ["C", "2i", 0.2207, 0.891, 0.4392], ["C", "2i", 0.2421, 0.0328, 0.2133], ["C", "2i", 0.3475, 0.0452, 0.2905], ["C", "2i", 0.3723, 0.3066, 0.2128], ["C", "2i", 0.4013, 0.5457, 0.1832], ["C", "2i", 0.4667, 0.1309, 0.2571], ["C", "2i", 0.4675, 0.4028, 0.7902], ["H", "2i", 0.0037, 0.674, 0.9232], ["H", "2i", 0.0138, 0.6717, 0.6285], ["H", "2i", 0.0156, 0.0949, 0.7927], ["H", "2i", 0.0205, 0.691, 0.0726], ["H", "2i", 0.0704, 0.8027, 0.9285], ["H", "2i", 0.2205, 0.7667, 0.6489], ["H", "2i", 0.2912, 0.5824, 0.2414], ["H", "2i", 0.3591, 0.4401, 0.8482], ["H", "2i", 0.3755, 0.5891, 0.0821], ["H", "2i", 0.4435, 0.446, 0.6898], ["H", "2i", 0.4464, 0.9008, 0.8202], ["H", "2i", 0.4689, 0.8995, 0.6585], ["H", "2i", 0.4864, 0.7115, 0.1848], ["O", "2i", 0.2275, 0.3768, 0.1722], ["O", "2i", 0.2316, 0.9883, 0.9734], ["O", "2i", 0.3362, 0.9602, 0.4304], ["O", "2i", 0.4768, 0.3747, 0.2215], ["S", "2i", 0.2297, 0.1134, 0.0283], ["I", "2i", 0.2048, 0.302, 0.5958]]}}, "measured": ["Measured at 173 K: a = 8.431 Å, b = 9.813 Å, c = 10.030 Å, α = 70.63°, β = 78.62° and γ = 65.37° (Choi et al., Acta Crystallographica E, 2007; COD 2215405). The relaxed volume is 4.7% smaller. In the measured cell, the relaxed fractional coordinates put every atom but H within 0.17 Å of its measured place, and every H within 0.28 Å. A measured place of H is often rough, above all where it was found with X-rays, which hardly see H and put it too near the atom that it is bonded to."], "notes_on_the_results": {"notes": ["DFT reaches this structure both by itself and after a learned potential has taken the relaxation's first steps. No distortion of lower symmetry was looked for, except any that an order of spins or orbitals brings, so the crystal may be unstable against one.", "The strongest bonds, judged by their lengths, form separate C₁₃H₁₃O₄SI groups, and the shortest contact between those is H–O at 2.00 Å. Between atoms other than H it is C–O at 3.09 Å.", "No moments survive from a start with parallel spins.", "The band gap is indirect, from the zone-boundary point k = (0.5, 0.5, 0) to the zone-boundary point k = (0, 0, 0.5). The least direct gap lies at a point near k = (0.33, 0.34, −0.2). Here k is in the reciprocal axes of the conventional cell."]}, "run_times": {"relaxation_and_ground_state": ["The learned potential PET-MAD, first guess at the structure, which DFT may not use (64 atoms): 60 s on 4 vCPUs (AMD EPYC).", "r²SCAN+rVV10 single point, 3 runs (64 atoms): from 14 s (12 k-points) to 23 s (18 k-points, spin-polarised) on 16 vCPUs (Intel Xeon), summing to 60 s.", "r²SCAN+rVV10 relaxation, 4 runs (64 atoms): from 23 s (12 k-points, 10 steps) to 65 s (18 k-points, 15 steps) on 16 vCPUs, summing to 2.6 min.", "r²SCAN+rVV10 single point with band energies, 3 runs (64 atoms, 18 k-points): from 14 s (bands at 30 k-points) to 59 s (bands at 96 k-points) on 16 vCPUs, summing to 90 s.", "r²SCAN+rVV10+SOC single point with band energies (64 atoms, 12 k-points, bands at 16 k-points): 36 s on 16 vCPUs (AMD EPYC).", "Together these used 96 vCPU-minutes."]}}